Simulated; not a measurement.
{"formula": "RhSb3", "space_group": "Im-3", "property": "relaxed structure and ground state", "method": {"name": "vdW-DF-cx", "program": "VASP 6.6.1", "in_general": "The crystal is relaxed with density functional theory in VASP, a plane-wave PAW code, using vdW-DF-cx, a nonlocal van der Waals functional, with spin. DFT starts from a learned potential's guess (PET-MAD or PET-OMat) where that lies near the starting structure, and from the starting structure too where the guess goes far. A few collinear magnetic orders are tried wherever a moment survives, and the relaxation keeps the starting symmetry unless such an order lowers it. All this is at 0 K, for perfectly ordered crystals, without zero-point energy, spin–orbit coupling or a Hubbard U. VASP gives the energies, forces and stresses, and our own optimiser moves the atoms and the cell, with the stress corrected for the finite cutoff."}, "structure": {"cell": {"a": 9.275}, "sites": [["Rh", "8c", 0.25, 0.25, 0.25], ["Sb", "24g", 0, 0.1549, 0.3396]], "relaxed_in": "vdW-DF-cx", "starting_structure": "a measured one from the Crystallography Open Database", "before_relaxation": {"space_group": "Im-3", "cell": {"a": 9.232}, "sites": [["Rh", "8c", 0.25, 0.25, 0.25], ["Sb", "24g", 0, 0.1517, 0.342]]}}, "values": {"volume_Å3_per_atom": 24.93, "density_g_per_cm3": 7.8, "formation_energy_eV_per_atom": -0.363, "band_gap_eV": 0.0, "magnetic_order": "none"}, "measured": ["Measured at an unlisted temperature: a = 9.232 Å (Acta Chemica Scandinavica A 28, 99, 1974; COD 9015265). The relaxed volume is 1.4% larger. In the measured cell, the relaxed fractional coordinates put every atom within 0.04 Å of its measured place."], "notes_on_the_results": {"notes": ["Relaxed RhSb₃: space group Im-3, 16 atoms in the primitive cell, 24.93 Å³ per atom, 7.80 g/cm³", "Neighbours: Rh has 6 Sb at 2.62 Å [octahedron, angles 85 to 95°]. Sb has 2 Rh at 2.62 Å and 2 Sb at 2.87 and 2.98 Å.", "Formation energy: −0.363 eV per atom, from fcc Rh (space group Fm-3m) and rhombohedral Sb (space group R-3m).", "Magnetism: no moments survive from a start with parallel spins.", "Band gap (vdW-DF-cx): none, or under 0.05 eV, as the valence and conduction bands touch or nearly do. They are at most 0.01 eV apart, and the search goes no further. The density of states at the Fermi level, averaged over about 0.1 eV, is under 0.02 per eV per atom."]}, "run_times": {"this_calculation": ["VASP, vdW-DF-cx single point, 2 runs (16 atoms): 90 s (3×3×3 k-mesh, spin-polarised, light settings) and 2.7 min (5×5×5 k-mesh) on 32 vCPUs.", "The learned potential PET-OMat, finite-difference Hessian to precondition DFT's relaxation (16 atoms): 13 s on 4 vCPUs (AMD EPYC).", "VASP, vdW-DF-cx relaxation (16 atoms, 4×4×4 k-mesh, 3 steps): 5.4 min on 32 vCPUs (AMD EPYC).", "VASP, vdW-DF-cx single point with band energies (16 atoms, 5×5×5 k-mesh, bands at 85 k-points): 12 min on 32 vCPUs (AMD EPYC).", "Together these used 12 vCPU-hours."]}}